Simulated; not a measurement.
{"formula": "PbSc2S4", "space_group": "Pnma", "property": "Bader charges", "method": {"name": "r²SCAN, with Bader's analysis of the density", "program": "our DFT code", "known_error": "In our tests on over 100 crystals, our DFT code's and VASP's mean charges of an element differed by 0.01 e in the median, and by about 0.3 e at most, in perchlorates, where our DFT code's match a calculation with all the electrons."}, "notes": ["A Bader charge is not an oxidation state: in a salt it's usually smaller, and in an alloy it also counts how the atoms share the space.", "Our own script averages the atoms' charges, and gives any maximum of the density on a bond between two like atoms of a non-metal or metalloid to those atoms.", "The values leave out spin–orbit coupling.", "The remaining notes are on the crystal's structure and ground state.", "Without spin–orbit coupling, the gap in r²SCAN of a compound of Pb, Bi or Po can be far wider than the real one, as it is in PbTe and Bi₂Te₃.", "With spin–orbit coupling a gap in r²SCAN is usually too narrow, so it needn't be nearer the real one than the gap without."], "structure": {"cell": {"a": 11.753, "b": 3.768, "c": 13.714}, "sites": [["Pb", "4c", 0.2431, 0.25, 0.1705], ["Sc", "4c", 0.0572, 0.25, 0.3885], ["Sc", "4c", 0.083, 0.25, 0.9038], ["S", "4c", 0.0874, 0.25, 0.5725], ["S", "4c", 0.2975, 0.25, 0.8422], ["S", "4c", 0.3789, 0.25, 0.5294], ["S", "4c", 0.4664, 0.25, 0.2841]], "relaxed_in": "r²SCAN", "starting_structure": "a measured one from the Crystallography Open Database"}, "values": {"mean_charges_e": {"Pb": 1.16, "Sc": 1.89, "S": -1.23}, "mean_basin_volumes_Å3": {"Pb": 22.7, "Sc": 10.2, "S": 27.2}}, "ground_state": {"method": "r²SCAN", "program": "our DFT code", "energy_above_hull_meV_per_atom": 0, "magnetic_order": "none"}, "run_times": {"this_property": ["Our DFT code, r²SCAN single point with Bader charges (28 atoms, 64 k-points): 22 s on 16 vCPUs (AMD EPYC)."]}}